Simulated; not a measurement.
{"formula": "Pd5Ag", "space_group": "Pmmn", "property": "magnetic ground state among collinear orders", "method": {"name": "r²SCAN", "program": "our DFT code", "known_error": "On metals with no moment on V to Ni or in an f shell in our tests, it told rightly whether a magnet has a net moment or is an antiferromagnet in 4 of 7, gave moments to 7 of 18 that have no magnetic order, and made weak magnets' moments several times too large. Its competing phases and elements may have used any of our builds. Put on one zero, their energies agreed within 0.13 meV per atom in nine of ten, but about one magnetic run in fifty ended in another state."}, "notes": ["The moments are spins alone, and a site's is that within a sphere whose radius is about 0.4 of its atom's shortest bond.", "A label such as Pd1 counts that element's sites, in the structure's order."], "caution": "Some of these results are doubtful; see the notes after them.", "structure": {"origin_choice": 2, "cell": {"a": 3.932, "b": 8.383, "c": 5.572}, "sites": [["Pd", "2a", 0.25, 0.25, 0.1224], ["Pd", "4e", 0.25, 0.5824, 0.6288], ["Pd", "4e", 0.25, 0.5832, 0.1238], ["Ag", "2a", 0.25, 0.25, 0.6223]], "relaxed_in": "r²SCAN", "starting_structure": "a calculated one from the Alexandria database"}, "values": {"magnetic_order": "ferromagnetic", "kind_of_order_is_decided_in_this_method": true, "net_moment_μB_per_formula_unit": 1.48, "magnetisation_T": 0.19, "site_moments_μB": {"Pd1": 0.34, "Pd2": 0.3, "Pd3": 0.3}, "spin_polarisation_at_fermi_level_percent": -50, "list_of_orders": [{"order": "parallel spins", "energy_meV_per_magnetic_atom": 0}, {"order": "no moments", "energy_meV_per_magnetic_atom": 5.4}]}, "ground_state": {"method": "r²SCAN", "program": "our DFT code", "energy_above_hull_meV_per_atom": 17}, "repeats": [{"of": "relaxation and ground state", "report": ["VASP relaxed Pd₅Ag again in r²SCAN, from our DFT code's structure but with its own starting spins, with VASP's own PAW files and energies of the elements. Our DFT code's values are in brackets.", "It has space group Pmmn, with a = 3.929 Å (3.932 Å), b = 8.395 Å (8.383 Å), c = 5.577 Å (5.572 Å), and no atom shifted by more than 0.002 Å within the cell.", "Formation energy: −0.008 eV per atom (−0.008).", "Volume: 15.33 Å³ per atom (15.30).", "Gap: 0.00 eV (0.00).", "Net moment: 1.45 μB per formula unit (1.48).", "Largest site moment: 0.33 μB (0.34).", "Magnetism: ferromagnetic, with a net moment of 1.45 μB per formula unit (μ₀M = 0.184 T). The moments within atomic spheres, whose radii are about 0.4 of each atom's shortest bond and so grow with it, are Pd1 0.33, Pd2 0.30, Pd3 0.30 μB. DFT often gives a metal weak moments that the real one lacks, so these may not be real.", "This is the lowest state found from 33 collinear starts. On the structure relaxed from parallel spins, rougher runs with fewer k-points give the states these energies in meV per Pd: parallel, 0; no moments, +7.5. With each relaxed and with the full k-points, the best other state lies 4.0 meV per Pd higher."], "run_times": {"this_calculation": ["VASP, r²SCAN single point, 2 runs (12 atoms, light settings): 5.8 min (36 k-points, spin-polarised) and 6.2 min (120 k-points) on 4 vCPUs.", "VASP, r²SCAN single point, 37 runs: from 3.8 min (12 atoms, 128 k-points, spin-polarised, light settings) to 34 min (24 atoms, 72 k-points, spin-polarised, light settings) on 16 vCPUs, summing to 10 h.", "The learned potential PET-OMat, finite-difference Hessian to precondition DFT's relaxation, 3 runs (12 atoms): 10 to 13 s each on 4 vCPUs, summing to 36 s.", "VASP, r²SCAN relaxation, 2 runs (12 atoms, 2 steps): 9.4 min (108 k-points, spin-polarised) and 20 min (240 k-points) on 16 vCPUs (AMD EPYC).", "VASP, r²SCAN relaxation (12 atoms, 240 k-points, spin-polarised, 2 steps): 11 min on 32 vCPUs (AMD EPYC).", "VASP, r²SCAN single point with band energies (12 atoms, 240 k-points, bands at 130 k-points, spin-polarised): 19 min on 16 vCPUs (AMD EPYC).", "Together these used 188 vCPU-hours."]}}], "notes_on_the_results": {"notes": ["By their coarse meshes of k-points, the list's energies can be several meV off.", "The polarisation is averaged over about 0.1 eV, and is negative since it favours the minority spin.", "Another structure of this formula, one from Alexandria in space group P4/mmm, lies 8 meV per atom below the crystal.", "DFT often gives a metal weak moments that the real one lacks, so this one's may not be real.", "This is the lowest state found from 33 collinear starts. The list's distances and energies, per Pd, are from rougher runs with fewer k-points, on the structure relaxed from parallel spins. With the two compared states relaxed and with the full k-points, the best other state lies 4.2 meV per Pd higher."]}}